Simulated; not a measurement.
{"formula": "La3CoWO6S3", "space_group": "P6_3/m", "property": "point defect", "of": {"defect": "S vacancy"}, "method": {"name": "DD-RSH-CAM supercell at one k-point, with the atoms held where r²SCAN left them after a search in PBEsol, and corrected for its size", "program": "VASP 6.6.1, with our DFT code for the band gap and the permittivities, and pydefect 0.10.1 for the correction", "known_error": "Seven anion vacancies' levels were 0.2 eV from measured ones on average."}, "notes": ["Charges from +2 to 0 were calculated, in a supercell of 84 atoms whose images lie 10.9 Å apart. There, at one mean-value k-point, away from Γ, VASP relaxed seven defect structures with PBEsol, and then, with r²SCAN, the best at each charge that the defect held. A relaxation stops, often at its first step in the second functional, once it is predicted to gain under 4 meV more in the first or 8 meV in the second, and that gain is counted. One that runs out of steps may have up to 50 meV left. The size correction (after Kumagai and Oba) uses a static permittivity of 22 to 25 by axis.", "VASP then ran DD-RSH-CAM on three of the defect's structures and on the perfect cell, with the atoms held. Those are the states that were stable in r²SCAN or might become so, and the hybrid hasn't tested any other charge. The valence-band top is the perfect cell's highest level, moved by r²SCAN's step from its k-point to the true top, and the gap of 2.7 eV is DD-RSH-CAM's by our DFT code. These values leave out spin–orbit coupling, which hardly changes the ground state's gap. DD-RSH-CAM's share of exact exchange falls from 100% at short range to 15% at long range, which is the inverse of the crystal's electronic permittivity, and is half way between at 0.3 Å. Where a band edge is made of d levels whose shell isn't full, DD-RSH-CAM's gap can be far too wide: by 1 to 3 eV in the monoxides from MnO to NiO (Liu et al., 2020, J. Phys.: Condens. Matter 32, 015502). In our tests it is 0.7 eV too wide in TiO₂, whose shell is empty, and in LiCoO₂, whose cobalt has no moment, it is 6.5 eV where HSE06 gives 4.2.", "The host's Co may turn high-spin beside a defect, which wasn't sought, so lower states may have been missed.", "The remaining notes are on the crystal's structure and ground state.", "The gap in r²SCAN is typically 20 to 30% too narrow, by our tests."], "caution": "Some of these results are doubtful; see the notes after them.", "values": {"stable_charges": null, "transition_levels": null}, "structure": {"cell": {"a": 9.385, "c": 5.539}, "sites": [["La", "6h", 0.4055, 0.09, 0.25], ["Co", "2b", 0, 0, 0], ["W", "2c", "1/3", "2/3", 0.25], ["O", "12i", 0.1626, 0.5265, 0.0259], ["S", "6h", 0.0441, 0.8318, 0.25]], "relaxed_in": "r²SCAN", "starting_structure": "a calculated one from the Alexandria database"}, "ground_state": {"method": "r²SCAN", "program": "our DFT code", "energy_above_hull_meV_per_atom": 0, "magnetic_order": "none"}, "notes_on_the_results": {"notes": ["Its levels in DD-RSH-CAM aren't settled, since not every run finished soundly.", "Counting from the valence-band top, the study from r²SCAN's energies, in HSE06's gap of 2.0 eV, has (+2/+1) at 0.34 eV; (+1/0) at 1.08 eV. That puts (+2/+1) 1.64 eV and (+1/0) 0.90 eV below HSE06's conduction-band bottom.", "These further numbers aren't settled. DD-RSH-CAM has only a state at a charge of +2, and so no level."]}, "run_times": {"this_property": ["Our DFT code, r²SCAN DFPT permittivity and Born charges with their ground state (28 atoms, 96 k-points, further k-points of its own for the field's response): 40 s on 16 vCPUs (Intel Xeon).", "Our DFT code, RPA@r²SCAN dielectric matrix at one q-point with its ground state (28 atoms, 2 k-points, 1,763 empty bands, 150 eV screening cutoff): 68 s on 16 vCPUs (Intel Xeon).", "Our DFT code, DD-RSH-CAM single point (28 atoms, 45 k-points): 4.7 min on 16 vCPUs (Intel Xeon).", "Our DFT code, DD-RSH-CAM's screened stand-in single point with band energies (28 atoms, 45 k-points, bands at 3 k-points): 7.2 min on 16 vCPUs (Intel Xeon).", "Our DFT code, HSE06 single point with band energies (28 atoms, 45 k-points, bands at 3 k-points): 6.4 min on 16 vCPUs (AMD EPYC).", "Our DFT code, r²SCAN single point with band energies (28 atoms, 54 k-points, bands at 4 k-points): 25 s on 4 vCPUs (AMD EPYC).", "Our DFT code, r²SCAN DFPT Γ-point phonons, permittivity and Born charges with their ground state (28 atoms, 96 k-points, further k-points of its own for the field's response): 2.5 min on 16 vCPUs (AMD EPYC).", "pydefect, finite-size charge corrections, 8 runs: 2 to 4 s each on 4 vCPUs, summing to 18 s.", "Its runs, timed or not, include those on the perfect crystal, and the semilocal search for the defect's structures."]}}